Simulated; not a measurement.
{"formula": "K3YSi2O7", "space_group": "P6_3/mmc", "property": "refractive index and optical absorption", "method": {"name": "r²SCAN by independent particles, moved to HSE06's gap, without excitons, local fields, phonons or spin–orbit coupling", "program": "dft", "known_error": "In our tests on 54 crystals with direct gaps over 1.2 eV, it missed the refractive index measured below the gap by 3% on average, while Abbe numbers were about a quarter too high, and absorption near the edge was often only half the measured."}, "notes": ["The remaining notes are on the crystal's structure and ground state.", "The gap in r²SCAN is typically 20 to 30% too narrow, by our tests."], "structure": {"cell": {"a": 5.775, "c": 14.102}, "sites": [["K", "2b", 0, 0, 0.25], ["K", "4f", "1/3", "2/3", 0.5882], ["Y", "2a", 0, 0, 0], ["Si", "4f", "1/3", "2/3", 0.133], ["O", "2c", "1/3", "2/3", 0.25], ["O", "12k", 0.1795, 0.359, 0.0965]], "relaxed_in": "r²SCAN", "starting_structure": "a calculated one from the Materials Cloud three-dimensional crystals database, as copied in the data set Massive Atomic Diversity"}, "values": {"refractive_index_at_long_wavelengths": 1.6, "electronic_permittivity": 2.56, "refractive_index_at_589_nm": 1.62, "refractive_index_at_589_nm_by_polarisation": {"across c": 1.61, "along c": 1.62}, "birefringence_at_long_wavelengths": 0.004, "birefringence_at_589_nm": 0.005, "abbe_number": 61, "onset_of_direct_absorption_at_1_per_μm_eV": 6.52, "onset_above_band_gap_eV": 1.34, "onset_of_direct_absorption_at_10_per_μm_eV": 7.65, "direct_absorption_at_589_nm_per_μm": 0, "efficiency_of_an_ideal_solar_cell_0.5_μm_thick_by_direct_absorption_percent": 0.0}, "ground_state": {"method": "r²SCAN", "program": "dft", "energy_above_hull_meV_per_atom": 0, "magnetic_order": "none"}, "notes_on_the_results": {"notes": ["Every transition is moved up by 1.01 eV, which makes the least direct gap 5.18 eV, as in HSE06. That is also its band gap.", "The transition across r²SCAN's least direct gap, at Γ, is forbidden or nearly so: its Kane energy 2|p|²/m is under 0.01 eV. The first transition at that point whose mean Kane energy is 1 eV or more lies 1.35 eV higher.", "Direct absorption that is under 1 per μm, but can still matter in a thick piece, begins at the least direct gap of 5.18 eV.", "The polarisations' onsets lie close together: their spread, from where one reaches 1 per μm to where all do, is 0.04 eV.", "Up to 12 eV, the mean ε₂, smoothed, has peaks of 2.2 at 8.6 eV and 2.9 at 10.5 eV.", "The onsets share the error of HSE06's gap. In our tests on crystals other than halides to which it gave 4 to 6 eV, HSE06 missed 14 measured band gaps by 0.4 eV on average, nearly always too narrow, and 28 edges of absorption by as much, either way."]}, "run_times": {"this_property": ["HSE06 single point with band energies (26 atoms, 32 k-points, bands at 2 k-points): 30 s on 16 vCPUs (Intel Xeon).", "r²SCAN single point with independent-particle optics, 2 runs (26 atoms, 50 k-points): 19 s (1 k-point for the optics, 57 empty bands) and 14 min (94 empty bands) on 4 vCPUs (AMD EPYC).", "Together these used 67 vCPU-minutes."]}}